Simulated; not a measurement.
{"formula": "CdAlSbTe", "space_group": "R3m", "property": "point defect", "of": {"defect": "Mg on Al's site"}, "method": {"name": "HSE06 supercell at one k-point, with the atoms held where r²SCAN+rVV10 left them after a search in PBEsol, and corrected for its size", "program": "VASP 6.6.1, with our DFT code for the band gap and the permittivities, and pydefect 0.10.1 for the correction", "known_error": "Only two deep acceptors' levels were checked, which were 0.06 and 0.13 eV deeper than measured."}, "notes": ["Charges from +1 to −1 were calculated, in a supercell of 48 atoms whose images lie 11.8 Å apart. There, at one mean-value k-point, away from Γ, VASP relaxed eight defect structures with PBEsol, and then, with r²SCAN+rVV10, the best at each charge that the defect held. A relaxation stops, often at its first step in the second functional, once it is predicted to gain under 4 meV more in the first or 8 meV in the second, and that gain is counted. One that runs out of steps may have up to 50 meV left. The size correction (after Kumagai and Oba) uses a static permittivity of 11.0 to 11.6 by axis.", "Only the nearest neighbours are listed, so longer bonds may be left out.", "A shallow level's depth isn't the hybrid's own, since the model takes its mass and permittivity from the study in r²SCAN.", "The remaining notes are on the crystal's structure and ground state.", "The gap in r²SCAN+rVV10 is typically 20 to 30% too narrow, by our tests.", "With spin–orbit coupling a gap in r²SCAN+rVV10 is usually too narrow, so it needn't be nearer the real one than the gap without."], "caution": "Some of these results are doubtful; see the notes after them.", "values": {"host_band_gap_eV": 1.78, "stable_charges": [0, -1], "transition_levels": [{"charges": "0/-1", "above_valence_band_eV": 0.05, "below_conduction_band_eV": 1.73, "kind": "shallow acceptor"}]}, "structure": {"cell": {"a": 4.44, "c": 22.177}, "sites": [["Cd", "3a", 0, 0, 0], ["Al", "3a", 0, 0, 0.4946], ["Sb", "3a", 0, 0, 0.1249], ["Te", "3a", 0, 0, 0.614]], "relaxed_in": "r²SCAN+rVV10", "starting_structure": "a calculated one from the Materials Project"}, "ground_state": {"method": "r²SCAN+rVV10", "program": "our DFT code", "energy_above_hull_meV_per_atom": 15, "magnetic_order": "none"}, "notes_on_the_results": {"notes": ["VASP then ran HSE06 on two of the defect's structures and on the perfect cell, with the atoms held. Those are the states that were stable in r²SCAN or might become so, and the hybrid hasn't tested any other charge. The valence-band top is the perfect cell's highest level, moved by r²SCAN's step from its k-point to the true top, and the gap of 1.8 eV is HSE06's by our DFT code. These values leave out spin–orbit coupling, which narrows the ground state's gap by 0.23 eV.", "As the Fermi level rises through the gap, the defect's charge goes from 0 to −1. (0/−1) is shallow: no deeper state of its hole was found, and a hydrogen-like model with a calculated band mass of 0.45 free-electron masses binds it by roughly 0.049 eV. No positive state was found to be stable in the gap.", "Counting from the valence-band top, the study from r²SCAN+rVV10's energies, in the same gap, has (0/−1) shallow, about 0.049 eV from the valence-band top by a hydrogen-like model.", "At a charge of −1, it has 1 Te at 2.74 Å and 3 Sb at 2.77 Å, where Al had 1 Te at 2.65 Å and 3 Sb at 2.69 Å.", "In HSE06 some of the charge is in a band at a charge of 0, so that state is left out.", "These further numbers aren't settled. A state at a charge of 0 isn't counted, since some of the charge is in a band. If it is counted, then by HSE06's own states, at 0 and −1, (0/−1) lies 0.13 eV above the valence-band top. The energy of so spread a hole depends on the cell. At its one k-point, the perfect crystal's highest filled level lies 0.18 eV below the valence-band top, and the hole gains up to 0.09 eV by exchange with itself."]}, "run_times": {"this_property": ["Our DFT code, r²SCAN single point, 2 runs (4 atoms): 2 s (75 k-points) and 7 s (338 k-points) on 4 vCPUs.", "Our DFT code, r²SCAN single point with band energies, 3 runs (4 atoms): from 3 s (75 k-points, bands at 3 k-points) to 14 s (196 k-points, bands at 4 k-points) on 4 vCPUs (AMD EPYC), summing to 23 s.", "Our DFT code, HSE06 single point with band energies (4 atoms, 75 k-points, bands at 1 k-point): 25 s on 16 vCPUs (AMD EPYC).", "Our DFT code, r²SCAN DFPT Γ-point phonons, permittivity and Born charges with their ground state (4 atoms, 108 k-points, 432-point k-mesh for the density and further k-points of its own for the field's response): 3.5 min on 4 vCPUs (Intel Xeon).", "pydefect, finite-size charge corrections, 8 runs: 2 to 3 s each on 4 vCPUs, summing to 17 s.", "Its runs, timed or not, include those on the perfect crystal, and the semilocal search for the defect's structures."]}}